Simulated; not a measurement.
{"formula": "NaErS2", "space_group": "R-3m", "property": "point defect", "of": {"defect": "interstitial Na"}, "method": {"name": "DD-RSH-CAM supercell at one k-point, with the atoms held where r²SCAN left them after a search in PBEsol, and corrected for its size", "program": "VASP 6.6.1, with our DFT code for the band gap and the permittivities, and pydefect 0.10.1 for the correction"}, "notes": ["Charges from +1 to −1 were calculated, in a supercell of 48 atoms whose images lie 10.5 Å apart. There, at one mean-value k-point, away from Γ, VASP relaxed six defect structures with PBEsol, and then, with r²SCAN, the best at each charge that the defect held. A relaxation stops, often at its first step in the second functional, once it is predicted to gain under 4 meV more in the first or 8 meV in the second, and that gain is counted. One that runs out of steps may have up to 50 meV left. The size correction (after Kumagai and Oba) uses a static permittivity of 8.4 to 14.3 by axis.", "VASP then ran DD-RSH-CAM on two of the defect's structures and on the perfect cell, with the atoms held. Those are the states that were stable in r²SCAN or might become so, and the hybrid hasn't tested any other charge. The valence-band top is the perfect cell's highest level, moved by r²SCAN's step from its k-point to the true top, and the gap of 3.9 eV is DD-RSH-CAM's by our DFT code. The 4f electrons of Er are held in the core, so any band edge, level or trapping that they would bring is left out. DD-RSH-CAM's share of exact exchange falls from 100% at short range to 21% at long range, which is the inverse of the crystal's electronic permittivity, and is half way between at 0.4 Å.", "Only its likeliest places were calculated, so a lower one may have been missed. Only the nearest neighbours are listed, so longer bonds may be left out.", "A shallow level's depth isn't the hybrid's own, since the model takes its mass and permittivity from the study in r²SCAN.", "The remaining notes are on the crystal's structure and ground state.", "Er is calculated as trivalent, with its 4f electrons held in the core, so their moment and levels are left out. Its PAW file is pslibrary's, regenerated with an added f projector that was set by agreement with VASP.", "The gap in r²SCAN is usually too narrow, but the 4f levels that are left out, above all Pr's and Tb's, can really lie inside a wide gap, and make the real one narrower still."], "caution": "Some of these results are doubtful; see the notes after them.", "values": {"host_band_gap_eV": 3.93, "stable_charges": [1, 0], "transition_levels": [{"charges": "+1/0", "above_valence_band_eV": 3.88, "below_conduction_band_eV": 0.05, "kind": "shallow donor"}]}, "structure": {"cell": {"a": 3.931, "c": 19.821}, "sites": [["Na", "3a", 0, 0, 0], ["Er", "3b", 0, 0, 0.5], ["S", "6c", 0, 0, 0.2421]], "relaxed_in": "r²SCAN", "starting_structure": "a measured one from the Crystallography Open Database"}, "ground_state": {"method": "r²SCAN", "program": "our DFT code", "energy_above_hull_meV_per_atom": 0, "magnetic_order_without_4f_moments": "none"}, "notes_on_the_results": {"notes": ["As the Fermi level rises through the gap, the defect's charge goes from +1 to 0. (+1/0) is shallow: no deeper state of its electron was found, and a hydrogen-like model with a calculated band mass of 0.52 free-electron masses binds it by roughly 0.05 eV. No negative state was found to be stable in the gap.", "Counting from the valence-band top, the study from r²SCAN's energies, in HSE06's gap of 3.3 eV, has (+1/0) shallow, about 0.05 eV from the conduction-band bottom by a hydrogen-like model.", "At a charge of +1, it has 4 S at 2.47 to 2.63 Å and 3 Na at 2.78 Å.", "In DD-RSH-CAM some of the charge is in a band at a charge of 0, so that state is left out.", "These further numbers aren't settled. A state at a charge of 0 isn't counted, since some of the charge is in a band. If it is counted, then by DD-RSH-CAM's own states, at +1 and 0, (+1/0) lies 0.27 eV below the conduction-band bottom. The energy of so spread an electron depends on the cell. At its one k-point, the perfect crystal's lowest empty level lies 0.27 eV above the conduction-band bottom, and the electron gains up to 0.37 eV by exchange with itself.", "The remaining notes are on the crystal's structure and ground state.", "Learned potentials relaxed some other structures of this formula and put them higher, and DFT didn't calculate them, so one may still be lower."], "on_the_method": {"known_error": "This sort of defect wasn't checked systematically, but donors' levels deeper than 0.1 eV were 0.4 eV from measured ones on average, and anion vacancies' 0.2 eV."}}, "run_times": {"this_property": ["Our DFT code, r²SCAN DFPT permittivity and Born charges with their ground state (4 atoms, 108 k-points, 256-point k-mesh for the field's response in a reduced basis, 400-point k-mesh for the sum of the electric susceptibility): 55 s on 4 vCPUs (AMD EPYC).", "Our DFT code, RPA@r²SCAN dielectric matrix at one q-point with its ground state (4 atoms, 4 k-points, 794 empty bands, 150 eV screening cutoff): 9 s on 4 vCPUs (Intel Xeon).", "Our DFT code, DD-RSH-CAM single point (4 atoms, 108 k-points): 23 s on 16 vCPUs (Intel Xeon).", "Our DFT code, DD-RSH-CAM's screened stand-in single point with band energies (4 atoms, 108 k-points, bands at 1 k-point): 23 s on 16 vCPUs (Intel Xeon).", "Our DFT code, r²SCAN single point (4 atoms, 108 k-points): 6 s on 4 vCPUs (Intel Xeon).", "Our DFT code, HSE06 single point with band energies (4 atoms, 108 k-points, bands at 1 k-point): 15 s on 16 vCPUs (Intel Xeon).", "Our DFT code, r²SCAN single point with band energies (4 atoms, 256 k-points, bands at 4 k-points): 7 s on 4 vCPUs (Intel Xeon).", "Our DFT code, r²SCAN DFPT Γ-point phonons, permittivity and Born charges with their ground state (4 atoms, 108 k-points, 256-point k-mesh for the field's response in a reduced basis, 400-point k-mesh for the sum of the electric susceptibility): 86 s on 4 vCPUs (AMD EPYC).", "pydefect, finite-size charge corrections, 7 runs: 3 s each on 4 vCPUs (AMD EPYC), summing to 21 s.", "Its runs, timed or not, include those on the perfect crystal, and the semilocal search for the defect's structures."]}}